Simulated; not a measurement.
{"formula": "RbCrP2Se7", "space_group": "C2", "property": "electric field gradients and quadrupole couplings", "method": {"name": "r²SCAN+rVV10", "program": "dft", "known_error": "In our tests on 74 crystals, none a known magnet or with a U, 83 quadrupole couplings lay typically 10% from the measured ones, but small ones can be far off, and in four salts with nearly degenerate d orbitals Fe's Mössbauer splittings were mostly 1.6 to 3 times too large."}, "notes": ["The gradients are for atoms at rest. Vzz is the tensor's principal value of largest size. A coupling is the size of eQVzz/h, for the isotope's tabulated quadrupole moment Q (Stone, IAEA, INDC(NDS)-0833, 2021). A site's number counts its element's sites in the structure's order.", "The gradients are those of the magnetic state, whose order, uneven filling of the orbitals or slight distortion can give a site a gradient or an asymmetry that the structure's symmetry forbids. Where it makes a site's atoms differ, the largest is given. An NQR line leaves out the hyperfine field of that order, which would split it.", "The remaining notes are on the crystal's structure and ground state.", "Without a U, the gap in r²SCAN+rVV10 of a compound with moments on an open d shell can be several times too narrow.", "r²SCAN+rVV10 can choose the wrong magnetic order, or give one to a crystal that really has none."], "values": {"sites": {"Rb": {"Vzz_1e21_V_per_m2": 3.57, "asymmetry": 0.69, "Vzz_axis": "along b", "isotope": "87Rb", "quadrupole_coupling_size_MHz": 11.5, "highest_NQR_line_MHz": 6.2}, "Cr": {"Vzz_1e21_V_per_m2": -0.56, "asymmetry": 0.24, "isotope": "53Cr", "quadrupole_coupling_size_MHz": 2.02, "highest_NQR_line_MHz": 1.02}, "P": {"Vzz_1e21_V_per_m2": 2.52, "asymmetry": 0.21}, "Se1": {"Vzz_1e21_V_per_m2": -48.0, "asymmetry": 0.48}, "Se2": {"Vzz_1e21_V_per_m2": 45.3, "asymmetry": 0.4}, "Se3": {"Vzz_1e21_V_per_m2": 42.7, "asymmetry": 0.42}, "Se4": {"Vzz_1e21_V_per_m2": 44.3, "asymmetry": 0.52}}}, "structure": {"cell": {"a": 9.077, "b": 10.104, "c": 6.674, "beta": 97.85}, "sites": [["Rb", "2a", 0, 0, 0], ["Cr", "2b", 0, 0.5875, 0.5], ["P", "4c", 0.2021, 0.2398, 0.5774], ["Se", "2b", 0, 0.1027, 0.5], ["Se", "4c", 0.1453, 0.4181, 0.7333], ["Se", "4c", 0.1558, 0.6111, 0.2146], ["Se", "4c", 0.1786, 0.7582, 0.6843]], "relaxed_in": "r²SCAN+rVV10", "starting_structure": "a calculated one from the Open Quantum Materials Database"}, "ground_state": {"method": "r²SCAN+rVV10", "program": "dft", "energy_above_hull_meV_per_atom": 0, "magnetic_order": "antiferromagnetic"}, "run_times": {"this_property": ["r²SCAN+rVV10 single point with electric field gradients (22 atoms, 64 k-points, spin-polarised): 58 s on 16 vCPUs (AMD EPYC)."]}}